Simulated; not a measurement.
{"formula": "C16H16Se2", "space_group": "P2_1/c", "property": "effective masses", "method": {"name": "r²SCAN+rVV10 without spin–orbit coupling or phonons, as the bare bands' conductivity masses, averaged over each edge's carriers at 300 K", "program": "The DFT code and BoltzTraP2 26.3.1"}, "notes": ["A carrier's mass is the harmonic mean over directions.", "The distance to the next band is the least at one k-point, among the states within 0.1 eV of the edge.", "A density-of-states mass gives the effective density of states at 300 K, and can lie under the conductivity mass where a band isn't parabolic.", "Coordinates of k are in the reciprocal axes of the conventional cell.", "The remaining notes are on the crystal's structure and ground state.", "In a crystal of molecules, the gap in r²SCAN+rVV10 was typically 35 to 45% narrower than by G₀W₀ in our tests."], "caution": "Some of these results are doubtful; see the notes after them.", "structure": {"cell": {"a": 8.052, "b": 4.727, "c": 16.842, "beta": 97.28}, "sites": [["C", "4e", 0.0396, 0.249, 0.1294], ["C", "4e", 0.1787, 0.0448, 0.1242], ["C", "4e", 0.1825, 0.1439, 0.9769], ["C", "4e", 0.2443, 0.5147, 0.5524], ["C", "4e", 0.2451, 0.5944, 0.6943], ["C", "4e", 0.3728, 0.7096, 0.1948], ["C", "4e", 0.375, 0.7106, 0.5541], ["C", "4e", 0.4386, 0.6509, 0.1241], ["H", "4e", 0.0305, 0.086, 0.5841], ["H", "4e", 0.0522, 0.1495, 0.688], ["H", "4e", 0.0549, 0.22, 0.9773], ["H", "4e", 0.1957, 0.5415, 0.7496], ["H", "4e", 0.26, 0.1699, 0.47], ["H", "4e", 0.422, 0.6046, 0.25], ["H", "4e", 0.426, 0.754, 0.4987], ["H", "4e", 0.461, -0.0025, 0.3762], ["Se", "4e", 0.1808, 0.5559, 0.3748]], "relaxed_in": "r²SCAN+rVV10", "starting_structure": "a measured one from the Crystallography Open Database"}, "values": {"electron_mass_mₑ": 3.0, "electron_masses_by_direction_mₑ": {"at 2° from the normal to the bc plane": 1.3, "along b": 8.3, "at 2° from c": 9.5}, "electron_density_of_states_mass_mₑ": 8.1, "effective_density_of_conduction_states_at_300_K_per_cm3": 5.8e+20, "conduction_bottom_at": "near k = (0.35, 0.26, −0.32)", "distance_to_the_next_conduction_band_eV": 0.0, "hole_mass_mₑ": 5.2, "hole_masses_by_direction_mₑ": {"normal to the bc plane": 3.8, "along b": 4.3, "along c": 13}, "hole_density_of_states_mass_mₑ": 4.0, "effective_density_of_valence_states_at_300_K_per_cm3": 2e+20, "valence_top_at": "zone-boundary point k = (0.5, 0, 0)", "distance_to_the_next_valence_band_eV": 0.0}, "ground_state": {"method": "r²SCAN+rVV10", "program": "dft", "energy_above_hull_meV_per_atom": 149, "magnetic_order": "none"}, "notes_on_the_results": {"notes": ["The remaining notes are on the crystal's structure and ground state.", "Its volume ends 6% smaller than in the measured structure from which it began. The calculation leaves out thermal and zero-point expansion."], "on_the_method": {"known_error": "We have no test on crystals of molecules or on bands as narrow as its holes', whose masses depend strongly on the functional, and whose real carriers often hop as small polarons."}}, "run_times": {"this_property": ["r²SCAN+rVV10 single point with band energies, 7 runs (68 atoms, 18 k-points): from 6 s (bands at 1 k-point) to 2.1 min (bands at 320 k-points) on 16 vCPUs, summing to 9.3 min.", "BoltzTraP2, band interpolation and Boltzmann transport (68 atoms, 10 bands, 699 irreducible k-points): 17 s on 4 vCPUs (AMD EPYC).", "Together these used 2.5 vCPU-hours."]}}